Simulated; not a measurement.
{"formula": "NdEuCuS3", "space_group": "Pnma", "property": "refractive index and optical absorption", "method": {"name": "r²SCAN by independent particles, moved to HSE06's gap, without excitons, local fields, phonons or spin–orbit coupling", "program": "our DFT code"}, "notes": ["The remaining notes are on the crystal's structure and ground state.", "Nd is calculated as trivalent, with its 4f electrons held in the core, so their moment and levels are left out. Its PAW file is pslibrary's, regenerated with an added f projector that was set by agreement with VASP.", "r²SCAN can make the volume of a compound of divalent Eu 5% too small.", "r²SCAN puts europium's filled 4f states too high, so the real gap may be much wider than r²SCAN's.", "r²SCAN can choose the wrong magnetic order, or give one to a crystal that really has none."], "caution": "Some of these results are doubtful; see the notes after them.", "values": {"refractive_index_at_589_nm": null, "onset_of_direct_absorption_at_1_per_μm_eV": null}, "structure": {"cell": {"a": 11.066, "b": 4.037, "c": 11.425}, "sites": [["Nd", "4c", 0.0136, 0.25, 0.1827], ["Eu", "4c", 0.1825, 0.25, 0.5056], ["Cu", "4c", 0.2571, 0.25, 0.7845], ["S", "4c", 0.1173, 0.25, 0.9413], ["S", "4c", 0.2787, 0.25, 0.1925], ["S", "4c", 0.4497, 0.25, 0.8615]], "relaxed_in": "r²SCAN", "starting_structure": "a calculated one from the Materials Project"}, "ground_state": {"method": "r²SCAN", "program": "our DFT code", "energy_above_hull_meV_per_atom": 0, "magnetic_order_without_the_4f_moments_of_Nd": "antiferromagnetic", "kind_of_order_is_decided_in_this_method": false}, "notes_on_the_results": {"notes": ["The unshifted direct gap is under 0.15 eV. The dipoles grow as one over that gap, and a shift doesn't shrink them, so the absorption near the edge can be far too high. So none of the figures in these notes is given as a value.", "Optical spectrum by independent particles, in our DFT code with r²SCAN, without excitons, local fields, phonons or spin–orbit coupling. Every transition is moved up by 1.10 eV, which makes the least direct gap 1.21 eV, as in HSE06. That is also its band gap, to within 0.02 eV.", "The transition across r²SCAN's least direct gap, at Γ, is weak: its Kane energy 2|p|²/m is 0.03 eV, as a mean over polarisations (0.00 along a, 0.08 along b and 0.00 along c). The first one at that point whose mean Kane energy is 1 eV or more lies 3.08 eV higher. But absorption is strong just above that gap, from transitions at other k-points, so this one doesn't describe the edge, which is given no Kane energy.", "Averaged over polarisations, absorption reaches 1 per μm (10⁴ cm⁻¹) at 1.21 eV, which is 0.01 eV above the band gap of 1.20 eV, and 10 per μm at 1.24 eV. At 589 nm (2.10 eV) it is 17 per μm.", "The polarisations' onsets lie close together: their spread, from where one reaches 1 per μm to where all do, is 0.04 eV.", "Up to 8 eV, the mean ε₂, smoothed by 0.1 eV, has peaks of 9.7 at 1.4 eV, 6.3 at 4.4 eV and 7.5 at 5.5 eV.", "With the ions held, the mean permittivity is 9.14 in the static limit, for a long-wave index of 3.02 and a birefringence of 0.418. At 589 nm the mean refractive index is 2.54 (2.73 along a, 2.25 along b and 2.62 along c), with a birefringence of 0.484. That photon's energy lies above the direct gap, so the index there is the real part of a complex one, and can change fast with the wavelength. The mean index doesn't rise from 656 nm to 486, where it is 2.58 and 2.49, so it has no Abbe number.", "Sunlight (AM1.5G) offers 40.2 mA/cm² above the band gap of 1.20 eV, of which a film 500 nm thick on a mirror, with no reflection at its front, absorbs 39.6. With only the radiative loss of a perfect absorber with that gap, the film's efficiency would be 32.8%.", "The shift exceeds the gap that it corrects, so the strength of the absorption near the edge is uncertain. In a magnet one shift for all transitions is crude, and those within an ion's own shell, which colour many such crystals, are missing. The 4f electrons of Nd are held in the core, so every transition from or to them is missing. r²SCAN misplaces the f levels of Eu, so the transitions from or to them are unreliable.", "The remaining notes are on the crystal's structure and ground state.", "Learned potentials relaxed some other structures of this formula and put them higher, and DFT didn't calculate them, so one may still be lower.", "The magnetic order is undecided, since the lowest states are too close to rank with confidence."], "on_the_method": {"known_error": "Our tests don't cover a spectrum that fails its checks."}}, "run_times": {"this_property": ["Our DFT code, HSE06 single point with band energies (24 atoms, 20 k-points, bands at 8 k-points, spin-polarised): 21 min on 16 vCPUs (AMD EPYC).", "Our DFT code, r²SCAN single point with independent-particle optics (24 atoms, 84 k-points, 42-point k-mesh for the optics, 295 bands, k·p interpolation between the k-points, spin-polarised): 3.8 min on 16 vCPUs (AMD EPYC).", "Our DFT code, r²SCAN single point with independent-particle optics (24 atoms, 84 k-points, 1 k-point for the optics, 98 empty bands, spin-polarised): 2.9 min on 16 vCPUs (AMD EPYC).", "Together these used 7.5 vCPU-hours."]}}